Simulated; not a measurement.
{"formula": "LaAuAl4Si2", "space_group": "R-3m", "property": "electric field gradients and quadrupole couplings", "method": {"name": "r²SCAN", "program": "dft", "known_error": "These runs use's own PAW data, which differ from the ground state's."}, "notes": ["The gradients are for atoms at rest. Vzz is the tensor's principal value of largest size. A coupling is the size of eQVzz/h, for the isotope's tabulated quadrupole moment Q (Stone, IAEA, INDC(NDS)-0833, 2021). A site's number counts its element's sites in the structure's order.", "Spin–orbit coupling is left out, which can move the gradients at and beside Au. In our tests it moved some heavy elements' by next to nothing, and Bi's in Bi₂Se₃ by over half."], "caution": "Some of these results are doubtful; see the notes after them.", "structure": {"cell": {"a": 4.216, "c": 31.844}, "sites": [["La", "3a", 0, 0, 0], ["Au", "3b", 0, 0, 0.5], ["Al", "6c", 0, 0, 0.1922], ["Al", "6c", 0, 0, 0.4183], ["Si", "6c", 0, 0, 0.2729]], "relaxed_in": "r²SCAN", "starting_structure": "a guess, made by putting other elements into another crystal's structure, and relaxing or resizing it with learned potentials"}, "values": {"sites": {"La": {"Vzz_1e21_V_per_m2": 1.49, "asymmetry": 0.0, "isotope": "139La", "quadrupole_coupling_size_MHz": 7.44, "highest_NQR_line_MHz": 1.59}, "Au": {"Vzz_1e21_V_per_m2": 6.38, "asymmetry": 0.0, "Vzz_axis": "along c (towards a neighbouring Al)", "isotope": "197Au", "quadrupole_coupling_size_MHz": 84.4, "highest_NQR_line_MHz": 42.2}, "Al1": {"Vzz_1e21_V_per_m2": 1.1, "asymmetry": 0.0, "isotope": "27Al", "quadrupole_coupling_size_MHz": 3.89, "highest_NQR_line_MHz": 1.17}, "Al2": {"Vzz_1e21_V_per_m2": -1.17, "asymmetry": 0.0, "isotope": "27Al", "quadrupole_coupling_size_MHz": 4.14, "highest_NQR_line_MHz": 1.24}, "Si": {"Vzz_1e21_V_per_m2": -1.64, "asymmetry": 0.0}}}, "ground_state": {"method": "r²SCAN", "program": "dft", "energy_above_hull_meV_per_atom": 0, "magnetic_order": "none"}, "notes_on_the_results": {"notes": ["By Löwdin's projections in the DFT code, Au's d orbitals hold 9.47 electrons, and dxy + dx²−y² − (dxz + dyz)/2 − dz² is +0.01, with z along the axis of Vzz. These counts move charge from anions to cations, so they compare only between sites with like neighbours, and to about 0.03 electron. A positive imbalance makes Vzz more positive, but uneven p orbitals, which aren't counted, often outweigh it.", "The gradient at Au is less sure than the known error says. Those of linear gold(I) were 11 to 38% too small, and those of square-planar gold(III) up to 1.9 mm/s off, most of all where the measured one is near zero.", "At La, Al1, Al2 and Si, a coarser mesh of k-points may change the gradient by up to a quarter, or by 0.04 × 10²¹ V/m² where it is small."]}, "run_times": {"this_property": ["r²SCAN single point with electric field gradients (8 atoms, 2,646 k-points): 71 s on 4 vCPUs (Intel Xeon).", "r²SCAN single point with electric field gradients on a coarser k-mesh as a check (8 atoms, 1,250 k-points): 26 s on 4 vCPUs (Intel Xeon).", "r²SCAN single point (8 atoms, 675 k-points): 14 s on 4 vCPUs (AMD EPYC).", "Together these used 7.4 vCPU-minutes."]}}